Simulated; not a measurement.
{"formula": "Ti3Rh5", "space_group": "Pbam", "property": "Bader charges", "method": {"name": "r²SCAN, with Bader's analysis of the density", "program": "our DFT code", "known_error": "In our tests on over 100 crystals, our DFT code's and VASP's mean charges of an element differed by 0.01 e in the median, and by about 0.3 e at most, in perchlorates, where our DFT code's match a calculation with all the electrons."}, "notes": ["Sites are numbered by element in the order of the structure's list, and are given only where an element's atoms differ by 0.05 e or more.", "A Bader charge is not an oxidation state: in a salt it's usually smaller, and in an alloy it also counts how the atoms share the space.", "Our own script averages the atoms' charges, and gives any maximum of the density on a bond between two like atoms of a non-metal or metalloid to those atoms.", "Electrons between the atoms, as in an electride, count as an atom's unless the density has a maximum there."], "caution": "The crystal's structure or ground state is in some doubt; see the notes after the results.", "structure": {"cell": {"a": 5.372, "b": 10.418, "c": 4.102}, "sites": [["Ti", "2a", 0, 0, 0], ["Ti", "4h", 0.1595, 0.3562, 0.5], ["Rh", "2c", 0, 0.5, 0], ["Rh", "4g", 0.1065, 0.7649, 0], ["Rh", "4h", 0.1863, 0.107, 0.5]], "relaxed_in": "r²SCAN", "starting_structure": "a measured one from the Crystallography Open Database"}, "values": {"mean_charges_e": {"Ti": 1.52, "Rh": -0.91}, "charges_of_unlike_sites_e": {"Rh1": -0.9, "Rh2": -0.81, "Rh3": -1.02}, "mean_basin_volumes_Å3": {"Ti": 9.0, "Rh": 17.6}}, "ground_state": {"method": "r²SCAN", "program": "our DFT code", "energy_above_hull_meV_per_atom": 0, "magnetic_order": "none"}, "notes_on_the_results": {"notes": ["The remaining notes are on the crystal's structure and ground state.", "Learned potentials relaxed some other structures of this formula and put them higher, and DFT didn't calculate them, so one may still be lower."]}, "run_times": {"this_property": ["Our DFT code, r²SCAN single point with Bader charges (16 atoms, 378 k-points): 15 s on 16 vCPUs (AMD EPYC)."]}}